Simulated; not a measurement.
{"material": "amorphous Si₅₈N₄₂ at 2.301 g/cm³", "family": "covalent amorphous films", "design": {"base": "Si", "second": "N", "second_percent": 42, "third": null, "third_percent": 0, "fourth": null, "fourth_percent": 0, "packing": 83}, "nominal_atomic_percent": {"N": 42.0, "Si": 58.0}, "method": "One cell of this glass, which learned potentials quenched from the melt and DFT then relaxed. One cell's values scatter about the glass's. Springs hindered gas molecules from forming while it was hot, and where there is Si they also hinder any O from bonding to C or H. The density is an input. So fast a quench leaves far more dangling bonds than a real film has, and the composition may really crystallise or unmix. VASP then calculated the cells in r²SCAN+rVV10 at one k-point, without spin. A cell counts as relaxed if no force is over 0.15 eV/Å. A learned potential proposes how the ions follow a strain or a field, and directions in which it slides are pinned. That can leave one cell's modulus a fifth too high. The moduli are Voigt's averages, an upper bound. Neighbours are counted within 0.4 Å of the sum of their covalent radii but not across four-membered rings, and their means are over the atoms other than hydrogen. The mean bond length averages each kind of bond's median, and leaves out bonds to hydrogen. The formation energy is from the elements' crystals and molecules, whose runs had their own cutoff and k-meshes, with no correction. The electrons' responses are plain r²SCAN's. The spectrum is of independent electrons on a finer mesh, with the empty bands raised by HSE06's shift. The index is at 633 nm, from ε∞ in a finite field, with that spectrum's dispersion. A defect's absorption can pull a cell's index below √ε∞.", "check_against_measurements": {"summary": "Against measurements on deposited films, at their measured densities, this method's mean error, and its root-mean-square error in a change, were: Young's modulus 15% high and 31% (9 cases, and 4 with no value); index 31% high and 76% (10 cases, and 7 with no value); dielectric constant κ 4% low and 23% (13 cases, and 1 with no value). Over amorphous materials of all sorts, they were 1% high and 2% for 50 bond lengths, and 1% high and 13% for 53 coordination numbers. The index did no better than predicting no change. No formation energy or thermal conductivity was compared.", "properties": {"Young's modulus": {"bar": "missed, with an error in a change of 31%, against a bar of 22% and 143% for predicting no change", "least_change_taken_as_resolved": "37%"}, "dielectric constant κ": {"bar": "missed, with an error in a change of 23%, against a bar of 15% and 40% for predicting no change", "least_change_taken_as_resolved": "27%"}, "mean bond length": {"bar": "missed, with an error in a change of 2.7% among films, against a bar of 2% and 22% for predicting no change", "least_change_taken_as_resolved": "4%"}, "mean coordination number": {"bar": "missed, with an error in a change of 13% (15% among films), against a bar of 10% and 69% for predicting no change", "least_change_taken_as_resolved": "17%"}}, "failed": {"refractive index": "an error in a change of 76%, against a bar of 3.5% and 18% for predicting no change"}}, "atoms_in_the_cell": {"N": 42, "Si": 58}, "density_g_per_cm3": 2.301, "youngs_modulus_gpa": 145.072, "mean_coordination": 3.48, "mean_bond_length_angstrom": 1.937, "formation_energy_ev_per_atom": -0.618, "pressure_gpa": -5.103, "bulk_modulus_gpa": 78.539, "shear_modulus_gpa": 60.845, "failures": [], "structure_from_the_learned_potential": {"cubic_cell_side_angstrom": 11.696, "positions_angstrom": {"N": [[7.875, 3.568, 1.434], [5.037, 4.038, 1.708], [6.397, 2.257, 4.561], [3.838, 1.811, 3.179], [9.167, 10.525, 1.3], [4.632, 5.821, 6.486], [4.186, 1.826, 6.378], [11.359, 7.09, 11.568], [7.797, 5.394, 10.836], [4.828, 10.904, 1.947], [9.363, 10.407, 3.779], [4.324, 9.0, 3.353], [6.353, 8.181, 6.548], [6.158, 1.451, 1.835], [8.627, 1.315, 3.013], [1.046, 2.382, 0.936], [9.686, 5.503, 1.364], [2.144, 11.061, 2.794], [2.974, 3.989, 11.367], [3.623, 1.372, 0.348], [1.298, 11.467, 0.155], [6.849, 6.187, 1.602], [2.862, 9.159, 0.754], [6.675, 11.154, 3.98], [5.051, 5.808, 11.132], [11.455, 5.437, 3.49], [7.258, 8.742, 2.779], [5.85, 2.744, 11.019], [11.258, 0.489, 2.394], [10.147, 7.935, 2.433], [3.711, 2.175, 9.282], [4.004, 3.962, 4.477], [0.241, 9.56, 1.162], [5.678, 6.761, 4.098], [0.905, 9.072, 10.131], [2.367, 6.776, 11.103], [4.051, 6.763, 1.781], [3.284, 5.246, 8.947], [8.512, 6.318, 3.91], [1.315, 7.187, 2.037], [2.813, 6.441, 4.225], [2.179, 4.432, 2.357]], "Si": [[4.787, 2.539, 7.946], [6.011, 6.713, 5.841], [7.761, 9.003, 6.599], [1.482, 5.878, 3.13], [4.725, 4.986, 8.009], [0.915, 1.241, 7.293], [5.862, 9.911, 3.036], [2.825, 0.666, 6.058], [3.702, 3.678, 2.792], [6.326, 5.806, 10.001], [0.7, 11.069, 1.781], [6.614, 2.065, 9.468], [6.314, 2.95, 1.05], [1.517, 4.037, 0.722], [6.93, 1.067, 3.356], [0.181, 6.096, 8.307], [4.11, 2.617, 10.937], [3.342, 5.281, 5.412], [9.501, 6.2, 7.869], [1.733, 4.345, 8.702], [11.407, 3.053, 6.035], [10.964, 9.678, 9.585], [2.693, 7.451, 0.967], [0.867, 7.321, 10.301], [8.071, 5.2, 0.868], [9.177, 2.554, 6.767], [3.41, 5.502, 10.617], [8.136, 10.683, 4.981], [9.621, 0.76, 9.893], [8.806, 2.849, 9.11], [8.07, 5.62, 5.56], [3.412, 9.982, 2.216], [1.25, 4.841, 6.534], [4.573, 0.863, 1.709], [8.821, 3.075, 2.935], [1.923, 2.093, 9.29], [7.587, 11.528, 8.949], [9.28, 4.988, 9.907], [8.952, 9.26, 2.524], [9.241, 10.494, 11.234], [1.891, 1.306, 11.573], [7.47, 9.346, 10.031], [9.135, 8.463, 8.498], [11.056, 3.662, 3.686], [0.507, 1.987, 2.561], [10.877, 11.533, 8.105], [7.079, 7.016, 3.107], [4.717, 2.43, 4.832], [1.45, 9.801, 11.589], [5.244, 5.712, 1.16], [2.316, 0.898, 3.719], [10.892, 5.415, 0.058], [9.964, 6.277, 2.925], [8.844, 0.239, 6.889], [4.163, 7.282, 3.454], [7.782, 3.342, 5.01], [11.549, 7.957, 1.409], [9.628, 11.671, 2.587]]}}, "structure_relaxed_by_dft": {"cubic_cell_side_angstrom": 11.696, "positions_angstrom": {"N": [[7.861, 3.585, 1.44], [5.018, 4.053, 1.703], [6.39, 2.288, 4.532], [3.821, 1.832, 3.183], [9.149, 10.505, 1.273], [4.596, 5.858, 6.489], [4.222, 1.891, 6.416], [11.335, 7.098, 11.543], [7.795, 5.458, 10.844], [4.801, 10.927, 1.959], [9.345, 10.423, 3.749], [4.31, 9.005, 3.338], [6.476, 8.108, 6.541], [6.13, 1.459, 1.832], [8.603, 1.315, 2.961], [1.023, 2.394, 0.93], [9.68, 5.502, 1.373], [2.125, 11.075, 2.788], [2.957, 4.023, 11.371], [3.585, 1.399, 0.35], [1.276, 11.474, 0.147], [6.835, 6.191, 1.617], [2.837, 9.167, 0.754], [6.675, 11.165, 3.976], [5.049, 5.853, 11.136], [11.441, 5.424, 3.493], [7.235, 8.752, 2.786], [5.825, 2.74, 11.037], [11.239, 0.497, 2.375], [10.122, 7.928, 2.425], [3.692, 2.194, 9.285], [3.983, 3.984, 4.474], [0.218, 9.561, 1.14], [5.659, 6.766, 4.1], [0.902, 9.083, 10.114], [2.35, 6.788, 11.09], [4.03, 6.774, 1.783], [3.292, 5.246, 8.956], [8.495, 6.325, 3.939], [1.287, 7.184, 2.017], [2.79, 6.458, 4.216], [2.166, 4.445, 2.348]], "Si": [[4.793, 2.553, 7.967], [6.007, 6.677, 5.833], [7.848, 8.973, 6.547], [1.465, 5.886, 3.122], [4.757, 5.041, 8.032], [0.981, 1.221, 7.169], [5.842, 9.929, 3.039], [3.003, 0.414, 6.115], [3.693, 3.685, 2.793], [6.367, 6.158, 10.036], [0.683, 11.067, 1.778], [6.595, 2.024, 9.521], [6.294, 2.957, 1.052], [1.51, 4.044, 0.725], [6.909, 1.082, 3.344], [0.202, 6.124, 8.275], [4.08, 2.644, 10.939], [3.317, 5.297, 5.41], [9.517, 6.108, 7.868], [1.734, 4.352, 8.701], [11.383, 3.045, 6.079], [10.992, 9.68, 9.497], [2.679, 7.46, 0.96], [0.858, 7.33, 10.281], [8.059, 5.224, 0.864], [9.131, 2.518, 6.855], [3.421, 5.529, 10.62], [8.139, 10.706, 4.966], [9.748, 0.761, 9.983], [8.796, 2.779, 9.205], [8.061, 5.558, 5.559], [3.386, 9.998, 2.215], [1.254, 4.837, 6.537], [4.534, 0.891, 1.718], [8.816, 3.072, 2.911], [1.91, 2.097, 9.226], [7.624, 11.459, 9.067], [9.238, 4.949, 9.931], [8.932, 9.258, 2.515], [9.292, 10.423, 11.21], [1.859, 1.315, 11.561], [7.598, 9.122, 9.976], [9.248, 8.39, 8.408], [11.05, 3.656, 3.692], [0.521, 1.977, 2.573], [10.924, 11.571, 8.084], [7.061, 7.027, 3.115], [4.706, 2.464, 4.862], [1.434, 9.816, 11.577], [5.229, 5.728, 1.159], [2.301, 0.887, 3.791], [10.895, 5.411, 0.07], [9.944, 6.272, 2.94], [8.843, 0.187, 6.935], [4.147, 7.291, 3.455], [7.804, 3.283, 5.042], [11.523, 7.96, 1.393], [9.61, 11.674, 2.544]]}}, "run_times": ["melt and quenches on learned NEPs in LAMMPS, and an anneal on PET-MAD-S 1.6, 6 runs (100 atoms): 2,469 to 5,975 s each on 4 vCPUs (AMD EPYC, Intel Xeon).", "r²SCAN+rVV10 relaxation in VASP, 5 runs (100 atoms): 708 to 1,169 s each on 16 vCPUs (AMD EPYC, Intel Xeon).", "r²SCAN response to a field in VASP, 4 runs (100 atoms): 1,042 to 3,832 s each on 16 vCPUs (AMD EPYC, Intel Xeon).", "r²SCAN response to a field in VASP (again, by damped steps, as the Born charges had missed their sum rule), 3 runs (100 atoms): 6,311 to 7,394 s each on 16 vCPUs (AMD EPYC).", "r²SCAN+rVV10 force constants in VASP, 4 runs (100 atoms): 801 to 1,565 s each on 16 vCPUs (AMD EPYC, Intel Xeon).", "r²SCAN+rVV10 elastic constants in VASP, 5 runs (100 atoms): 770 to 1,224 s each on 16 vCPUs (AMD EPYC, Intel Xeon).", "HSE06 levels in VASP, 4 runs (100 atoms): 108 to 127 s each on 16 vCPUs (AMD EPYC, Intel Xeon).", "r²SCAN optical spectrum in VASP, 4 runs (100 atoms): 388 to 1,026 s each on 16 vCPUs (AMD EPYC, Intel Xeon).", "r²SCAN response to a field in VASP (again, by damped steps, as the Born charges had missed their sum rule), with no result: 10,956 s on 16 vCPUs (AMD EPYC)."]}